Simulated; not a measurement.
{"formula": "Y2Ta4Al3C3", "space_group": "C2/c", "property": "magnetic ground state among collinear orders", "method": {"name": "r²SCAN", "program": "dft", "known_error": "On metals with no moment on V to Ni or in an f shell in our tests, it told rightly whether a magnet has a net moment or is an antiferromagnet in 4 of 7, gave moments to 7 of 18 that have no magnetic order, and made weak magnets' moments several times too large. Its competing phases and elements may have used any of our builds. Put on one zero, their energies agreed within 0.13 meV per atom in nine of ten, but about one magnetic run in fifty ended in another state."}, "notes": ["The moments are spins alone, and a site's is that within a sphere whose radius is about 0.4 of its atom's shortest bond.", "The values with spin–orbit coupling rest on a further run, with no atom moved and the spins started along c. All the others leave it out.", "The polarisation is averaged over about 0.1 eV."], "caution": "Some of these results are doubtful; see the notes after them.", "values": {"magnetic_order": "ferromagnetic", "kind_of_order_is_decided_in_this_method": false, "net_moment_μB_per_formula_unit": 0.73, "magnetisation_T": 0.045, "site_moments_μB": {"Y": 0.05}, "spin_polarisation_at_fermi_level_percent": 0, "with_spin_orbit": {"net_spin_moment_μB_per_formula_unit": 0.72}, "without_it_on_the_same_k_points": {"net_spin_moment_μB_per_formula_unit": 0.74}, "list_of_orders": [{"order": "parallel spins", "energy_meV_per_magnetic_atom": 0}, {"order": "no moments", "energy_meV_per_magnetic_atom": 4.6}]}, "structure": {"cell": {"a": 9.733, "b": 5.607, "c": 14.44, "beta": 103.37}, "sites": [["Y", "8f", 0.0406, 0.0803, 0.8846], ["Ta", "8f", 0.1106, 0.4042, 0.0791], ["Ta", "8f", 0.2295, 0.4222, 0.4209], ["Al", "4e", 0, 0.425, 0.25], ["Al", "8f", 0.2463, 0.1599, 0.2518], ["C", "4c", 0.25, 0.25, 0], ["C", "8f", 0.0868, 0.2611, 0.4998]], "relaxed_in": "r²SCAN", "starting_structure": "a calculated one from the Open Quantum Materials Database"}, "ground_state": {"method": "r²SCAN", "program": "dft", "energy_above_hull_meV_per_atom": 0}, "notes_on_the_results": {"notes": ["By their coarse meshes of k-points, the list's energies can be several meV off.", "The magnetic order is undecided, since a rougher run with opposed spins, which are slight within the atomic spheres, ended near or below parallel spins and wasn't followed up. The values are for the lowest of the other states. DFT often gives a metal weak moments that the real one lacks, so this one's may not be real.", "No state is clearly lower than this one, of those found from seven collinear starts. The list's distances and energies, per Y or Ta atom, are from rougher runs with fewer k-points, on the structure relaxed from parallel spins. With the two compared states relaxed and with the full k-points, the best other state lies 4.5 meV per Y or Ta atom higher. Most of the moment lies outside the spheres of the atoms that count as magnetic, so these energies aren't couplings between those atoms' spins. One rougher run, whose opposed spins are slight within the atomic spheres, ended 0.6 meV per Y or Ta atom above parallel spins, and isn't counted among the other states. So parallel spins may lead by less or not at all."]}}